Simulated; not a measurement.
{"formula": "U3Hf2ZrN6", "space_group": "C2/m", "property": "relaxed structure and formation energy", "method": {"name": "r²SCAN", "program": "dft", "known_error": "On compounds of Pa to Cm in our tests, with or without rVV10, it missed over 50 measured formation enthalpies by 0.07 to 0.08 eV per atom and 147 volumes by 2.2% on average. Its competing phases and elements may have used any of our builds. Put on one zero, their energies agreed within 0.13 meV per atom in nine of ten, but about one magnetic run in fifty ended in another state."}, "notes": ["A learned potential took the relaxation's first steps, and DFT finished it. No distortion of lower symmetry was looked for, except any that an order of spins or orbitals brings, so the crystal may be unstable against one.", "The values with spin–orbit coupling rest on a further run, with no atom moved and the spins started along c. All the others leave it out. With Pa to Cm we haven't tested the coupling's effect on the formation energy against measurement, and it can differ much between functionals and between programs.", "The hull is built from a list of measured and predicted phases of these elements, in the same method. Most of those were relaxed by a learned potential and then loosely by DFT, which in a few left the potential's cell as it was.", "In our tests the cohesive energies of 22 transition metals missed by 0.4 eV per atom on average, and a compound carries its elements' errors in proportion.", "In our tests the cohesive energies of Th to Cm missed by up to 1 eV per atom.", "The states at the Fermi level are averaged over about 0.1 eV.", "A label such as U1 counts that element's sites, in the structure's order.", "Our list of phases has no other structure of this formula, so none was compared.", "A partly filled 5f shell has several states in r²SCAN, and a calculation can end in one that is up to 0.1 eV per atom above the lowest, with another gap and another ranking of the magnetic orders. In our tests, r²SCAN's volumes for metals with moments on uranium ran from 4% too small to 7% too large. In our tests against measurement, r²SCAN bound U₂N₃ too strongly, by 0.12 to 0.15 eV per atom, though it had UN's formation energy right.", "The moments on uranium are the spins alone, without the orbital moment, which opposes the spin and is usually as large or larger. The real moments on uranium, and their order, may be quite different, and in many such metals they vanish.", "Uranium has no stable isotope, so this crystal is radioactive.", "DFT can miss strong correlation in the 5f bands of uranium, so the real states at the Fermi level may be quite different.", "r²SCAN can give a metal moments that are too large, or that the real one lacks, and can choose the wrong order."], "values": {"formation_energy_eV_per_atom": -1.789, "energy_above_hull_meV_per_atom": 1, "cohesive_energy_eV_per_atom": 7.08, "band_gap_eV": 0.0, "states_at_fermi_level_per_eV_per_atom": 0.35, "unenhanced_sommerfeld_coefficient_mJ_per_K2_per_mol_of_atoms": 0.83, "density_g_per_cm3": 13.09, "volume_Å3_per_atom": 13.17, "magnetic_order": "ferromagnetic", "kind_of_order_is_decided_in_this_method": true, "net_moment_μB_per_formula_unit": 6.46, "formation_energy_with_spin_orbit_eV_per_atom": -1.796, "band_gap_with_spin_orbit_eV": 0.0, "states_at_fermi_level_with_spin_orbit_per_eV_per_atom": 0.4, "dimensions_of_bonding": 3, "is_polar": false, "nearest_neighbours_Å": {"Hf–N": 2.25, "Zr–N": 2.28, "U–N": 2.46}, "neighbours": {"U1": "6 N (2 at 2.46 and 4 at 2.49 Å), 6 U (4 at 3.26 and 2 at 3.27 Å), 2 Zr at 3.42 Å and 4 Hf at 3.42 Å [UN₆ octahedron, angles 82 to 98°]", "U2": "6 N (2 at 2.46 and 4 at 2.49 Å), 6 U (1 at 3.25, 2 at 3.26 and 3 at 3.27 Å), 2 Zr at 3.42 Å and 4 Hf (2 at 3.42 and 2 at 3.43 Å) [UN₆ octahedron, angles 82 to 98°]", "Hf": "6 N at 2.25 Å, 3 Zr at 3.26 Å, 3 Hf at 3.26 Å and 6 U (4 at 3.42 and 2 at 3.43 Å) [HfN₆ octahedron]", "Zr": "6 N at 2.28 Å, 6 Hf at 3.26 Å and 6 U at 3.42 Å [ZrN₆ octahedron]", "N1": "2 Hf at 2.25 Å, 1 Zr at 2.28 Å and 3 U (1 at 2.46 and 2 at 2.49 Å)", "N2": "2 Hf at 2.25 Å, 1 Zr at 2.28 Å and 3 U (1 at 2.46 and 2 at 2.49 Å)"}, "lowest_mixture_of_other_formulas": [{"formula": "UHfN2", "space_group": "R-3m", "share_of_atoms": 0.667, "formation_energy_eV_per_atom": -1.792, "structure_is_from": "the Materials Project"}, {"formula": "UZrN2", "space_group": "R-3m", "share_of_atoms": 0.333, "formation_energy_eV_per_atom": -1.786, "structure_is_from": "the Materials Project"}], "energy_above_that_mixture_meV_per_atom": 1}, "structure": {"cell": {"a": 5.65, "b": 9.785, "c": 6.021, "beta": 108.24}, "sites": [["U", "2a", 0, 0, 0], ["U", "4g", 0, 0.3338, 0], ["Hf", "4h", 0, 0.1667, 0.5], ["Zr", "2d", 0, 0.5, 0.5], ["N", "4i", 0.2347, 0, 0.718], ["N", "8j", 0.2418, 0.3311, 0.7185]], "relaxed_in": "r²SCAN", "before_relaxation": {"source": "a calculated one from the Alexandria database", "space_group": "C2/m", "cell": {"a": 5.686, "b": 9.851, "c": 5.919, "beta": 108.67}, "sites": [["U", "2a", 0, 0, 0], ["U", "4g", 0, 0.3343, 0], ["Hf", "4h", 0, 0.1668, 0.5], ["Zr", "2d", 0, 0.5, 0.5], ["N", "4i", 0.2359, 0, 0.7268], ["N", "8j", 0.246, 0.3302, 0.7281]]}}, "notes_on_the_results": {"notes": ["Through its 6 N, each U shares edges with 6 U, 4 Hf and 2 Zr, and corners with 4 Hf and 2 Zr. Through its 6 N, Hf shares edges with 6 U, 3 Hf and 3 Zr, and corners with 6 U. Through its 6 N, Zr shares edges with 6 U and 6 Hf, and corners with 6 U.", "The formation energy is relative to α-U, hcp Hf, ω-Zr (lower in r²SCAN than its usual form) and N₂ molecules."]}, "run_times": {"relaxation_and_ground_state": ["The learned potential PET-OMat, first guess at the structure, which DFT may not use (12 atoms): 11 s on 4 vCPUs (AMD EPYC).", "r²SCAN single point, 2 runs (12 atoms): 12 s (4×4×4 k-mesh, spin-polarised) and 13 s (200 k-points, light settings) on 4 vCPUs (AMD EPYC).", "r²SCAN single point, 22 runs (spin-polarised): from 6 s (12 atoms, 200 k-points, light settings) to 44 s (24 atoms, 324 k-points) on 16 vCPUs (AMD EPYC), summing to 7.5 min.", "r²SCAN relaxation, 7 runs (spin-polarised): from 2.0 min (12 atoms, 294 k-points, 8 steps) to 8.4 min (24 atoms, 140 k-points, 9 steps) on 16 vCPUs (AMD EPYC), summing to 34 min.", "r²SCAN single point with band energies (12 atoms, 648 k-points, bands at 398 k-points, spin-polarised): 29 s on 16 vCPUs (AMD EPYC).", "r²SCAN single point with density of states (12 atoms, 5×5×5 k-mesh, 10×10×10 k-mesh for the density of states, spin-polarised): 11 s on 16 vCPUs (AMD EPYC).", "r²SCAN+SOC single point with density of states (12 atoms, 5×5×5 k-mesh, 10×10×10 k-mesh for the density of states): 48 s on 16 vCPUs (AMD EPYC).", "Together these used 11 vCPU-hours."]}}